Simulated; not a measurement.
{"formula": "Sc2Ge5", "space_group": "Pmmn", "property": "relaxed structure and formation energy", "method": {"name": "r²SCAN", "program": "dft", "known_error": "On alloys and other crystals with few anions or none in our tests, it missed measured formation enthalpies by 0.05 eV per atom and volumes by 1.5% on average. Its competing phases and elements may have used one too. Put on one zero, their energies agreed within 0.13 meV per atom in nine of ten, but about one magnetic run in fifty ended in another state."}, "notes": ["A learned potential took the relaxation's first steps, and DFT finished it. No distortion of lower symmetry was looked for, except any that an order of spins or orbitals brings, so the crystal may be unstable against one.", "The hull is built from a list of measured and predicted phases of these elements, in the same method. Most of those were relaxed by a learned potential and then loosely by DFT, which in a few left the potential's cell as it was.", "In our tests the cohesive energies of 22 transition metals missed by 0.4 eV per atom on average, and a compound carries its elements' errors in proportion.", "The states at the Fermi level are averaged over about 0.1 eV.", "A label such as Sc1 counts that element's sites, in the structure's order.", "The formation energy is relative to hcp Sc (ferromagnetic in r²SCAN, unlike the real metal; the moments lower it by about 40 meV per atom) and diamond Ge.", "Our list of phases has no other structure of this formula, so none was compared."], "structure": {"origin_choice": 2, "cell": {"a": 3.815, "b": 3.881, "c": 17.408}, "sites": [["Sc", "2a", 0.25, 0.25, 0.1268], ["Sc", "2b", 0.25, 0.75, 0.6928], ["Ge", "2a", 0.25, 0.25, 0.4288], ["Ge", "2a", 0.25, 0.25, 0.5718], ["Ge", "2a", 0.25, 0.25, 0.8345], ["Ge", "2b", 0.25, 0.75, 0.003], ["Ge", "2b", 0.25, 0.75, 0.2616]], "relaxed_in": "r²SCAN", "before_relaxation": {"source": "a guess, made by putting other elements into a structure that a learned potential had relaxed, and scaling its cell", "space_group": "Pmmn", "origin_choice": 2, "cell": {"a": 3.876, "b": 4.022, "c": 17.993}, "sites": [["Sc", "2a", 0.25, 0.25, 0.128], ["Sc", "2b", 0.25, 0.75, 0.6907], ["Ge", "2a", 0.25, 0.25, 0.4341], ["Ge", "2a", 0.25, 0.25, 0.5697], ["Ge", "2a", 0.25, 0.25, 0.8296], ["Ge", "2b", 0.25, 0.75, 0.0038], ["Ge", "2b", 0.25, 0.75, 0.262]]}}, "values": {"formation_energy_eV_per_atom": -0.466, "energy_above_hull_meV_per_atom": 45, "cohesive_energy_eV_per_atom": 4.39, "band_gap_eV": 0.0, "states_at_fermi_level_per_eV_per_atom": 0.36, "unenhanced_sommerfeld_coefficient_mJ_per_K2_per_mol_of_atoms": 0.86, "density_g_per_cm3": 5.84, "volume_Å3_per_atom": 18.41, "magnetic_order": "none", "dimensions_of_bonding": 3, "is_polar": false, "nearest_neighbours_Å": {"Ge–Ge": 2.49, "Sc–Ge": 2.8}, "neighbours": {"Sc1 and Sc2": "10 Ge at 2.80 to 3.14 Å and 2 Sc at 3.67 Å", "Ge1 and Ge2": "5 Ge at 2.49 to 2.72 Å and 2 Sc at 2.85 to 2.86 Å", "Ge3 and Ge5": "2 Ge at 2.54 Å (98° apart) and 6 Sc at 2.80 to 3.14 Å", "Ge4": "4 Ge at 2.72 Å and 4 Sc (2 at 2.90 and 2 at 2.96 Å)"}, "lowest_mixture_of_other_formulas": [{"formula": "ScGe", "space_group": "Cmcm", "share_of_atoms": 0.571, "formation_energy_eV_per_atom": -0.895, "structure_is_from": "the Materials Project"}, {"formula": "Ge", "share_of_atoms": 0.429}], "energy_above_that_mixture_meV_per_atom": 45}, "notes_on_the_results": {"notes": ["No moments survive from a start with parallel spins."]}, "run_times": {"relaxation_and_ground_state": ["The learned potential PET-MAD, first guess at the structure, which DFT may not use (14 atoms): 13 s on 4 vCPUs (AMD EPYC).", "r²SCAN single point, 3 runs (14 atoms): from 13 s (40 k-points, spin-polarised) to 25 s (128 k-points, spin-polarised, light settings) on 4 vCPUs (AMD EPYC), summing to 55 s.", "r²SCAN single point (14 atoms, 324 k-points): 12 s on 16 vCPUs (AMD EPYC).", "r²SCAN relaxation (14 atoms, 160 k-points, 5 steps): 15 s on 16 vCPUs (AMD EPYC).", "r²SCAN single point with band energies (14 atoms, 180 k-points, bands at 186 k-points): 16 s on 16 vCPUs (AMD EPYC).", "Together these used 16 vCPU-minutes."]}}